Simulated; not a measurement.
{"step": "Mo((CH3)3CN)2(N(CH3)2)2(NH)* → Mo((CH3)3CN)2(N(CH3)2)2* + NH*", "face": "β-Mo₂N(001)", "about": "Part of a network of reactions for the thermal atomic layer deposition of Mo2N on itself. The slab was cut from the crystal at rev-vdW-DF2's lattice (a = 4.244, c = 7.987 Å), and is 10.3 Å thick, with its lowest 67% of atoms held and Mo and N outermost. In rev-vdW-DF2 it had the lowest surface energy of 12 endings with the film's own formula, of 8 low-index faces that aren't polar, each in its smallest cell. In rev-vdW-DF2's tests of this slab with Cl, CO and an adatom, a finer k-mesh than the energies' moved an energy of adsorption by up to 0.03 eV (1.3%), a wider cell (where the site was the same) by 0.01 eV (0.4%), and more held layers by 0.01 eV (0.6%), where the percentages are of those energies' mean size. In rev-vdW-DF2 3.5% of the bulk crystal's phonon modes are imaginary, down to 125i cm⁻¹, so it may distort, though this slab didn't. By that functional's static energies this ending would take up more N wherever the film is stable, so a lone fragment here binds to a face that would probably be partly covered. Vibrations are taken on a rigid slab, so by the reduced mass the stretch of a bond to one of its N, other than H's, can be a quarter or more too low. The film is taken to be this form of the crystal, though it may grow in another, or be amorphous.", "method": "Plane-wave PAW DFT in our DFT code. rev-vdW-DF2 made the structures and vibrations, from starts that learned potentials proposed, and r²SCAN+rVV10, optB88-vdW and RPBE are single points on those structures. optB88-vdW is close kin to rev-vdW-DF2, so their agreement shows little, and RPBE has no dispersion, so it binds large fragments too weakly. A star marks what is adsorbed. Each fragment is alone in its cell on a clean face, where a film that grows is crowded and rough. Energies are electronic, with no zero-point energy unless they say so. The slab is Mo108N54, with its lowest 108 atoms held, in a cell of 1.62 nm² by 30 Å, with a dipole correction. Its k-mesh is 2×2 shifted for structures and 2×2 shifted for energies, which are extrapolated from a Gaussian smearing of 0.2 eV. Each energy had a search for lower electronic states. rev-vdW-DF2's also tested for a magnet, and the other methods have spin only where it found one. Wavenumbers are with the slab held still, so by the reduced mass the stretch of a bond to one of its atoms is too low, by up to about half where that atom is much the lighter. Reactants and products are each at their lowest found, and apart, from runs that aren't among those timed here. For a metal complex that any cycle doses, a whole silane, H2, O2, O3 and N2O, that is only among the forms in which it lands from the gas. Atoms count as bonded within 1.22 times the sum of their covalent radii plus 0.1 Å, and hollows of different stacking aren't told apart.", "search": "The learned potential PET-MAD began 18 scans and 40 guesses with the bonds half made, and refined the lowest, which it also tried at 24 other places. Another learned potential climbed from 32 copies of the lowest tops. DFT tried 3 of the lowest paths, and a lower one may exist. Moves between sites and conformers are taken to be faster than the step. One calculator jumped between all these structures, which is the likely cause of any warning on its trajectory's energy.", "known_errors": ["Against 15 barriers of small molecules on Ru, Rh, Ir and NiAl, derived from measurements (three are those of functionals that match molecular beams, one of them RPBE), the mean absolute error was 0.41 eV (46% of the mean size) in rev-vdW-DF2, 0.50 (55%) in r²SCAN+rVV10, 0.35 (39%) in optB88-vdW and 0.16 (18%) in RPBE. On average rev-vdW-DF2 put the 7 from the gas 0.56 eV (77%) too low, the 5 splittings on the surface 0.29 eV (31%) too low and the 3 recombinations 0.28 eV (22%) too high. In rev-vdW-DF2, 29 differences between them of over 0.2 eV (0.87 on average) were 58% off, and 86% had the right sign. So rev-vdW-DF2 missed our pass mark (0.2 eV and 25%, with differences under 50% off and 85% right in sign). RPBE met it. Trends between faces are barely tested. No measured case had a halogen, a precursor or a large ligand, or was on Mo or a silicide.", "In all 26 whole reactions that were checked against tabulated enthalpies (of metal halides, carbonyls and RuO₄), all four methods put the way from the gaseous precursor to the film too far uphill, by a mean 1.6 to 1.9 eV a molecule (47% to 57% of the mean size). Their spread doesn't show this error, and how it's shared among the steps is unknown.", "A random 162 steps were searched again on PET-MAD alone, about three times as hard and from another seed. In rev-vdW-DF2 its top was over 0.1 eV lower (about 14% of a typical barrier) in 24, and that much higher in 11. Only 10 of the lower ones were converged saddles that lead to the products, and those were at most 0.5 eV lower.", "As a test of the program alone, VASP made r²SCAN+rVV10 single points on the same structures for 1099 steps of smaller fragments without spin. Its barriers differed from our DFT code's by a mean 0.004 eV (0.6% of their mean size), and by at most 0.03."], "outcome": "The top is a saddle that was converged on DFT's forces, with a negative curvature along its mode. DFT relaxations from its two sides gave the structures before and after it. Those could stop at 0.05 eV/Å, so either may be a shelf and no true minimum.", "top_above_the_reactants_eV": {"rev-vdW-DF2": 0.55, "r²SCAN+rVV10": 0.73, "optB88-vdW": 0.55, "RPBE": 0.48, "range": "0.25 eV, 43% of their mean size (0.18 eV without RPBE)"}, "reaction_energy_eV": {"rev-vdW-DF2": -1.46, "r²SCAN+rVV10": -1.34, "optB88-vdW": -1.36, "RPBE": -0.74, "range": "0.72 eV, 59% of their mean size (0.12 eV without RPBE)", "signs": "agree"}, "rates": {"about": "By transition-state theory, at kT/h over the highest in free energy of the top and the two sides, with no tunnelling, diffusion or count of equivalent paths. Where two fragments meet, a constant is per site, and is to be multiplied by both coverages. The adsorbate's atoms vibrate harmonically on a rigid slab, with imaginary modes and those under 50 cm⁻¹ raised to that, which understates the entropy of what is loosely bound.", "°C": [200, 300, 400], "forward": {"rev-vdW-DF2_zero_point_change_to_the_top_eV": -0.05, "rev-vdW-DF2_prefactor_over_the_top_at_300_°C_per_s": "1.2e+13", "log10_rate_constant_per_s": {"rev-vdW-DF2": [7.7, 8.7, 9.4], "r²SCAN+rVV10": [5.7, 7.1, 8.0], "optB88-vdW": [7.6, 8.6, 9.3], "RPBE": [8.4, 9.3, 9.9], "range": [2.7, 2.2, 1.9], "range_without_RPBE": [2.0, 1.6, 1.4]}}, "backward": {"rev-vdW-DF2_zero_point_change_to_the_top_eV": -0.02, "rev-vdW-DF2_prefactor_over_the_top_at_300_°C_per_s": "2.2e+13", "log10_rate_constant_per_s": {"rev-vdW-DF2": [-7.8, -4.1, -1.4], "r²SCAN+rVV10": [-8.5, -4.6, -1.9], "optB88-vdW": [-6.8, -3.3, -0.8], "RPBE": [0.5, 2.8, 4.4], "range": [9.0, 7.4, 6.3], "range_without_RPBE": [1.7, 1.3, 1.1]}}}, "in_rev-vdW-DF2": {"apart": {"Mo((CH3)3CN)2(N(CH3)2)2(NH)*": "Mo to 4 Mo and 1 N; N to 1 Mo (×4)", "Mo((CH3)3CN)2(N(CH3)2)2*": "Mo to 4 Mo; N to 1 Mo (×4)", "NH*": "N to 4 Mo"}, "along_the_path": {"before": {"eV_against_the_top_on_the_structures_mesh": -0.57, "parting_Mo1–N48_Å": 1.98, "bonded": "Mo to 4 Mo; H to 1 Mo; N to 1 Mo (×4)"}, "top": {"eV_against_the_top_on_the_structures_mesh": 0.0, "parting_Mo1–N48_Å": 3.08, "bonded": "Mo to 4 Mo; N to 1 Mo (×4)"}, "after": {"eV_against_the_top_on_the_structures_mesh": -1.1, "parting_Mo1–N48_Å": 4.37, "bonded": "Mo to 4 Mo; N to 1 Mo (×3); N to 4 Mo"}}, "at_the_top": {"bonds_to_the_slab_Å": {"Mo1–Mo(s)": [3.03, 3.04, 3.04, 3.06], "N15–Mo(s)": [2.13], "N34–Mo(s)": [2.16], "N43–Mo(s)": [2.16], "N48–Mo(s)": [1.79]}, "own_bonds_Å": {"C2–C6": 1.53, "C6–C7": 1.54, "C6–C11": 1.54, "Mo1–N15": 1.9, "C6–N15": 1.49, "C16–C20": 1.54, "C20–C21": 1.54, "C20–C25": 1.54, "Mo1–N29": 1.78, "C20–N29": 1.45, "Mo1–N34": 2.24, "C30–N34": 1.47, "N34–C35": 1.47, "Mo1–N43": 2.27, "C39–N43": 1.47, "N43–C44": 1.46}, "bader_charge_e": -1.47, "bader_charges_e": {"Mo1": 1.71, "C2": 0.02, "C6": 0.35, "C7": 0.03, "C11": -0.04, "N15": -1.06, "C16": 0.03, "C20": 0.4, "C21": 0.02, "C25": 0.03, "N29": -1.02, "C30": 0.31, "N34": -1.09, "C35": 0.3, "C39": 0.32, "N43": -1.09, "C44": 0.3, "N48": -1.12}, "work_function_eV": {"clean": 4.16, "with_it": 3.22}, "d_band_centre_of_the_bonded_atoms_when_clean_eV": -0.31, "largest_move_of_a_slab_atom_Å": 0.39, "wavenumbers_cm-1": "67i 49 60 65 84 86 107 115 120 140 142 150 161 178 185 187 207 208 212 217 225 235 249 254 259 264 277 293 297 304 307 310 313 321 333 349 357 366 373 384 394 418 439 469 484 503 512 523 525 530 547 551 608 747 778 781 874 886 887 889 910 913 918 926 929 977 1003 1005 1007 1009 1010 1048 1053 1092 1099 1107 1109 1111 1128 1174 1179 1180 1186 1186 1190 1191 1279 1306 1331 1333 1348 1353 1355 1365 1370 1376 1380 1400 1403 1406 1418 1418 1423 1424 1427 1431 1433 1434 1435 1440 1440 1447 1449 1456 1467 1480 2680 2708 2716 2771 2797 2845 2891 2895 2931 2933 2939 2945 2953 2954 2963 2977 2999 3001 3008 3013 3021 3029 3036 3044 3053 3054 3057 3060 3089 3100 3470", "structure_Å": "Mo1 0.00 0.00 2.09; C2 -2.55 -0.51 4.32; H3 -1.85 0.26 4.67; H4 -2.04 -1.48 4.34; H5 -3.41 -0.55 5.01; C6 -3.03 -0.16 2.91; C7 -3.82 1.15 3.01; H8 -3.25 1.94 3.51; H9 -4.76 0.99 3.56; H10 -4.11 1.51 2.00; C11 -4.03 -1.25 2.45; H12 -3.57 -2.23 2.29; H13 -4.55 -0.86 1.54; H14 -4.83 -1.39 3.21; N15 -1.90 -0.05 1.94; C16 0.64 1.25 5.89; H17 0.99 2.17 5.42; H18 -0.45 1.27 5.93; H19 1.02 1.22 6.92; C20 1.14 0.01 5.11; C21 2.68 0.04 5.04; H22 3.11 0.05 6.06; H23 3.06 -0.86 4.52; H24 3.02 0.94 4.52; C25 0.69 -1.25 5.89; H26 1.11 -1.23 6.91; H27 -0.40 -1.30 5.96; H28 1.05 -2.16 5.40; N29 0.59 0.00 3.78; C30 1.36 2.81 2.52; H31 2.24 2.21 2.28; H32 1.52 3.85 2.13; H33 1.29 2.91 3.62; N34 0.13 2.24 1.98; C35 -0.97 3.01 2.55; H36 -0.98 2.92 3.66; H37 -1.93 2.67 2.16; H38 -0.85 4.09 2.30; C39 1.43 -2.80 2.51; H40 1.35 -2.93 3.60; H41 2.29 -2.16 2.28; H42 1.63 -3.82 2.08; N43 0.18 -2.26 1.97; C44 -0.89 -3.09 2.51; H45 -0.86 -3.12 3.61; H46 -1.86 -2.72 2.18; H47 -0.77 -4.15 2.15; N48 3.05 0.04 1.64; H49 3.45 0.06 2.58; Mo(s) -2.01 0.00 -0.18; Mo(s) 2.24 0.03 0.04; Mo(s) 0.16 -2.02 -0.18; Mo(s) 0.12 2.04 -0.18"}}, "notes": ["Whatever has over nine atoms other than H is in a wider cell than the rest. Each energy is taken against its own cell's clean slab."], "run_times": ["a search for a fragment's poses with the learned potential PET-MAD (211 atoms): 3,140 s on 16 vCPUs (AMD EPYC).", "a search for a step's saddles with the learned potential PET-MAD (211 atoms): 2,128 s on 16 vCPUs (Intel Xeon).", "rev-vdW-DF2 search for a saddle and its ends in our DFT code, with the learned potential PET-MAD choosing the steps, 2 runs (211 atoms): 6,198 to 6,280 s each on 16 vCPUs (Intel Xeon).", "rev-vdW-DF2 relaxation of a slab in our DFT code (162 atoms): 446 s on 16 vCPUs (Intel Xeon).", "rev-vdW-DF2 single point on a slab in our DFT code, with a search for lower electronic states, 3 runs (162 to 211 atoms): 199 to 971 s each on 16 vCPUs (AMD EPYC, Intel Xeon).", "r²SCAN+rVV10 single point on a slab in our DFT code, with a search for lower electronic states, 2 runs (162 to 211 atoms): 519 to 1,054 s each on 16 vCPUs (Intel Xeon).", "optB88-vdW single point on a slab in our DFT code, with a search for lower electronic states, 2 runs (162 to 211 atoms): 121 to 411 s each on 16 vCPUs (AMD EPYC, Intel Xeon).", "RPBE single point on a slab in our DFT code, with a search for lower electronic states, 2 runs (162 to 211 atoms): 101 to 114 s each on 16 vCPUs (AMD EPYC, Intel Xeon).", "searches for saddles and their ends with a learned potential, and not DFT (211 atoms): 28 s on one shared H100.", "rev-vdW-DF2 force constants of an adsorbate by finite differences in our DFT code, 9 runs (211 atoms): 1,889 to 4,707 s each on 16 vCPUs (AMD EPYC, Intel Xeon)."]}